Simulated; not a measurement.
{"compound": "Os(C16H20)", "formula": "C16H20Os", "g_per_mol": 402.6, "ligands_with_charges_guessed_from_their_bond_lengths": {"C16H20": "CC(C)(c1ccc[cH-]1)C(C)(C)c1ccc[cH-]1, bound by 10 C in the start"}, "crystal": "This packing is hypothetical. The start is the measured structure of Ru(C16H20) (at 150 K, David E. Herbert et al., 2008, doi:10.1021/ja077334+; COD 4111376), with its Ru replaced by Os. A real crystal of the compound, if there is one, may pack or join in another way, which would probably make it less volatile. As it's used here, it's in P2_1/c and is made of molecules, with 12 C16H20Os in a primitive cell.", "method": "Plane-wave PAW DFT in VASP 6.6.1, at 520 eV, without spin–orbit coupling. rev-vdW-DF2 relaxed the crystal, with its cell and in its starting symmetry unless a mode at Γ proved clearly unstable, and the free molecule. r²SCAN-D4, r²SCAN+rVV10 and, in all but the dearest crystals, PBE0-D4 are single points on those structures. The compound is taken to stay this crystal and to evaporate whole: melting, other crystal forms, the loss of a ligand and decomposition weren't calculated, so a value doesn't show that it can be sublimed. Each molecule is in a cube that keeps it over 9 Å from its images, with a dipole correction. The crystal's k-mesh is 2×1×1 for its energies, in a primitive cell of 7.7×15.2×32.5 Å, and repeats over at least 10.5 Å for its relaxation. PBE0's exact exchange is cut off at 7 Å in both phases. No larger or smaller molecule was tried in the vapour. Its vibrations weren't calculated, so it has no vapour pressure, and the crystal's stability is untested.", "known_errors": ["In a check against measurements, rev-vdW-DF2 met our marks for enthalpies and temperatures, but missed our mark for changes between like compounds. They're mostly halides, carbonyls, cyclopentadienyls and β-diketonates, with no amide or alkoxide. Some vibrations, single points and gases' shapes were redone after its first scores.", "On 69 measured crystals the enthalpy's mean error was 13% in rev-vdW-DF2, 13% in r²SCAN-D4, 19% in r²SCAN+rVV10 and 11% in PBE0-D4, with biases of +8%, +3%, +17% and +3%. Part of that is the measurements', as two of one compound differ by 13% on average, in the 39 that have several. In rev-vdW-DF2 the change between 92 like pairs was off by 14 kJ/mol (81% of its mean size), with the right sign in 40 of the 53 changes of 10 kJ/mol or more.", "On 29, the kelvins at which a measured pressure is reached were off by 8%, 12%, 8% and 12%, in that order of methods, and the pressures by a mean 1.0, 1.6, 1.0 and 1.7 powers of ten. For the 16 metal-organics, hypothetical packings included, log10 of the calculated pressure over the measured one averaged +1.2, +1.9, +0.1 and +2.4, and 9 M(acac)3's entropies of sublimation were 12 to 20% too high, which r²SCAN+rVV10's high enthalpies offset.", "Hypothetical packings were off by 24% in 25 enthalpies and 15% in 6 temperatures, in rev-vdW-DF2. The worst temperature, ZrBr4's, was off by -44%.", "A second DFT program, our DFT code, repeated 44 early crystals' static energies on the same structures. It differed by a mean 1.5% in r²SCAN+rVV10, but was always lower in rev-vdW-DF2: by 4 to 7% for compounds with carbon, and by up to 18% for halides.", "In small crystals, 680 eV (six tested) or finer grids (five) moved the static energies by 0.6% at most. Another 3 Å on the least vacuum and the mesh's least repeat (eleven) moved them by up to 0.3%, or 2% in SbI3. A larger cell for the vibrations moved six crystals' entropies by up to 1.6%, and their lowest optical modes by up to 7%, but in 39 whose first cell had forces of over 0.04 eV/Å it moved the entropy by up to 6%, and in 17 of those a low mode by 10 to 58%. ", "For a random 30 early molecules of over 35 atoms, a longer search of the gas's shapes, from another seed, gained at most 0.6 kJ/mol (0.3% of the static energy). "], "spin": {"net_unpaired_electrons": "0", "about": "No other spin of the crystal's own molecule was calculated."}, "sublimation": [{"change": "Os(C16H20), crystal → Os(C16H20), gas", "static_energy_kJ_per_mol": {"rev-vdW-DF2": 114.5, "r²SCAN-D4": 101.6, "r²SCAN+rVV10": 119.1, "PBE0-D4": 99.2, "range": "19.9 kJ/mol, 18% of their mean size"}, "enthalpy_at_298_K_kJ_per_mol_guessed_as_2RT_less": {"rev-vdW-DF2": 109.5, "r²SCAN-D4": 96.6, "r²SCAN+rVV10": 114.2, "PBE0-D4": 94.2, "range": "20.0 kJ/mol, 19% of their mean size"}}], "parts_of_the_first_static_energy_kJ_per_mol": {"parting_the_rigid_molecules_in_rev-vdW-DF2": 116.0, "their_relaxing_in_the_gas_in_rev-vdW-DF2": -1.5, "the_D4_term_of_r²SCAN-D4": 66.1, "the_D4_term_of_PBE0-D4": 106.7}, "in_rev-vdW-DF2": {"mean_bonds_Å": {"relaxed_crystal": {"Os–C": 2.185}, "gas": {"Os–C": 2.182}}, "crystal": {"density_g_per_cm3": 2.122, "short_contacts_between_molecules_Å": {"C···H": 2.6, "H···H": 2.08, "C···C": 3.33, "Os···C": 4.09}, "space_group": "P2_1/c", "hall_symbol": "-P 2ybc", "cell_Å_and_degrees": [7.668, 32.518, 15.164, 90.0, 91.441, 90.0], "fractional_sites": "Os 0.2347 0.4947 0.8547; Os 0.2650 0.6564 0.1517; Os 0.7307 0.6631 0.8719; C 0.4086 0.4647 0.5941; C 0.5069 0.5298 0.6634; C 0.1668 0.5503 0.5976; C 0.0485 0.4805 0.6222; C 0.3719 0.4950 0.6693; C 0.1746 0.5131 0.6604; C 0.4762 0.4634 0.9093; C 0.3502 0.4325 0.8841; C 0.1043 0.5531 0.8956; C 0.9744 0.5211 0.8900; C 0.5120 0.4876 0.8324; C 0.3075 0.4377 0.7917; C 0.1824 0.5570 0.8104; C 0.9726 0.5053 0.8013; C 0.4033 0.4728 0.7585; C 0.1060 0.5263 0.7513; C 0.3305 0.7149 0.4056; C 0.4617 0.6463 0.3833; C 0.1062 0.6267 0.4148; C 0.9933 0.6902 0.3446; C 0.3282 0.6771 0.3444; C 0.1344 0.6569 0.3382; C 0.5200 0.6845 0.1126; C 0.3838 0.7149 0.1059; C 0.1604 0.5932 0.1251; C 0.0277 0.6224 0.1001; C 0.5271 0.6698 0.2021; C 0.3089 0.7194 0.1920; C 0.2046 0.5993 0.2172; C 0.9901 0.6468 0.1766; C 0.3921 0.6902 0.2523; C 0.1037 0.6336 0.2501; C 0.8730 0.7195 0.6257; C 0.0277 0.6571 0.6781; C 0.5352 0.6841 0.6421; C 0.7145 0.6247 0.5998; C 0.8638 0.6835 0.6912; C 0.6877 0.6566 0.6733; C 0.9349 0.7026 0.9402; C 0.7796 0.7264 0.9227; C 0.6544 0.5972 0.8917; C 0.5004 0.6224 0.8952; C 0.9940 0.6872 0.8571; C 0.7443 0.7262 0.8287; C 0.7332 0.6035 0.8074; C 0.4839 0.6441 0.8126; C 0.8732 0.7005 0.7867; C 0.6320 0.6338 0.7579; H 0.5480 0.4560 0.5965; H 0.3803 0.4787 0.5291; H 0.3320 0.4361 0.5986; H 0.6396 0.5173 0.6740; H 0.4887 0.5541 0.7128; H 0.5019 0.5441 0.5977; H 0.0298 0.5597 0.5870; H 0.2193 0.5425 0.5325; H 0.2389 0.5770 0.6242; H 0.0462 0.4523 0.6623; H 0.0824 0.4720 0.5545; H 0.9147 0.4930 0.6193; H 0.5403 0.4670 0.9739; H 0.3019 0.4079 0.9253; H 0.1318 0.5729 0.9520; H 0.8889 0.5119 0.9429; H 0.6004 0.5138 0.8308; H 0.2130 0.4190 0.7547; H 0.2857 0.5785 0.7947; H 0.8907 0.4802 0.7773; H 0.4658 0.7259 0.4146; H 0.2817 0.7070 0.4713; H 0.2519 0.7407 0.3791; H 0.5928 0.6604 0.3847; H 0.4682 0.6178 0.3445; H 0.4311 0.6382 0.4516; H 0.1338 0.6416 0.4790; H 0.1879 0.5990 0.4105; H 0.9687 0.6166 0.4139; H 0.8630 0.6762 0.3353; H 0.0054 0.7145 0.2948; H 0.9970 0.7050 0.4098; H 0.6035 0.6749 0.0590; H 0.3487 0.7328 0.0475; H 0.2135 0.5691 0.0842; H 0.9617 0.6252 0.0358; H 0.6134 0.6457 0.2267; H 0.2041 0.7404 0.2088; H 0.3034 0.5818 0.2540; H 0.8965 0.6719 0.1780; H 0.0002 0.7351 0.6328; H 0.7709 0.7428 0.6359; H 0.8614 0.7085 0.5570; H 0.1448 0.6758 0.6930; H 0.0358 0.6468 0.6093; H 0.0328 0.6298 0.7210; H 0.4161 0.6653 0.6341; H 0.5610 0.6979 0.5776; H 0.5074 0.7092 0.6883; H 0.5886 0.6100 0.5827; H 0.8060 0.6002 0.6201; H 0.7629 0.6393 0.5395; H 0.0020 0.6980 0.0037; H 0.7055 0.7430 0.9715; H 0.7006 0.5753 0.9413; H 0.4103 0.6242 0.9497; H 0.1065 0.6672 0.8496; H 0.6359 0.7420 0.7954; H 0.8516 0.5884 0.7860; H 0.3824 0.6664 0.7956"}, "gas": {"Os(C16H20)": {"search": "The learned potential OrbMol-v2 relaxed 16 shaken starts, with any groups turned, and no other isomer tried. DFT relaxed the shape that it has in the crystal's start, and the potential's lowest. They ended within 0.3 kJ/mol.", "ligand_atoms_at_bonding_distance": "Os has 10 C", "dipole_D": 1.55, "structure_Å": "Os 0.022 -0.812 -0.003; C -1.622 3.118 -0.671; C 0.429 2.463 -1.878; C 1.453 3.195 0.698; C -0.560 2.421 1.899; C -0.476 2.090 -0.689; C 0.363 2.107 0.707; C -1.210 -1.540 -1.737; C -2.049 -1.427 -0.576; C 2.123 -1.320 0.565; C 1.291 -1.488 1.725; C -0.637 -0.248 -1.997; C -1.999 -0.057 -0.124; C 1.999 0.049 0.124; C 0.649 -0.230 1.995; C -1.078 0.688 -0.969; C 1.039 0.737 0.975; H -2.105 3.138 -1.662; H -1.250 4.134 -0.459; H -2.397 2.872 0.068; H -0.141 2.384 -2.816; H 1.310 1.811 -1.963; H 0.778 3.502 -1.793; H 1.934 3.232 1.688; H 1.026 4.191 0.494; H 2.239 2.997 -0.044; H -1.405 1.721 1.978; H -0.965 3.440 1.823; H 0.014 2.364 2.836; H -1.068 -2.431 -2.344; H -2.663 -2.214 -0.147; H 2.779 -2.069 0.129; H 1.198 -2.389 2.324; H 0.055 -0.023 -2.805; H -2.538 0.336 0.735; H 2.517 0.478 -0.732; H -0.053 -0.050 2.804"}}}, "run_times": ["r²SCAN single point on a molecule, to choose its spin, in VASP (37 atoms): 63 s on 16 vCPUs (Intel Xeon).", "rev-vdW-DF2 relaxation of a crystal and its cell in VASP, 2 runs (444 atoms): 7,586 to 11,018 s each on 32 vCPUs (AMD EPYC).", "single points on a crystal, up to r²SCAN+rVV10, in VASP (444 atoms): 3,202 s on 32 vCPUs (Intel Xeon).", "single points on a crystal, up to PBE0, in VASP (444 atoms): 18,112 s on 32 vCPUs (AMD EPYC).", "rev-vdW-DF2 single point on a molecule in its crystal's shape, in VASP, 3 runs (37 atoms): 97 to 111 s each on 16 vCPUs (AMD EPYC, Intel Xeon).", "a search of a molecule's shapes, with the learned potential OrbMol-v2 (37 atoms): 82 s on 8 vCPUs (AMD EPYC).", "rev-vdW-DF2 relaxation of a molecule in VASP, 2 runs (37 atoms): 682 to 978 s each on 16 vCPUs (AMD EPYC).", "single points on a molecule, up to r²SCAN+rVV10, in VASP (37 atoms): 207 s on 16 vCPUs (AMD EPYC).", "single points on a molecule, up to PBE0, in VASP (37 atoms): 146 s on 16 vCPUs (AMD EPYC)."]}